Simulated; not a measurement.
{"fragment": "TiCp2", "formula": "TiC10H10", "abbreviations": {"Cp": "cyclopentadienyl, C5H5"}, "face": "C49-TiSi₂(021)", "about": "Part of a network of reactions for the thermal atomic layer deposition of TiSi2 on itself. The slab was cut from the crystal at rev-vdW-DF2's lattice (a = 3.537, b = 13.585, c = 3.572 Å), and is 8.6 Å thick, with its lowest 56% of atoms held and Si outermost. In rev-vdW-DF2 it had the lowest surface energy, by only 0.1%, of 34 endings of 9 low-index faces that aren't polar, each in its smallest cell, at chemical potentials midway between those of the film's equilibria with its two neighbouring solids. In rev-vdW-DF2's tests of this slab with Cl, CO and an adatom, a finer k-mesh than the energies' moved an energy of adsorption by up to 0.010 eV (0.7%), a wider cell (where the site was the same) by 0.01 eV (0.8%), and more held layers by 0.04 eV (3.3%), where the percentages are of those energies' mean size. By rev-vdW-DF2's static energies this ending would take up more Si even at the film's Si-poor limit, so a lone fragment here binds to a face that would probably be partly covered. The solid TiSi2 of a cycle's reactions is the usual form, against which this one's static energy is -0.015 eV an atom in rev-vdW-DF2. The film is taken to be this form of the crystal, though it may grow in another, or be amorphous.", "method": "Plane-wave PAW DFT. rev-vdW-DF2 made the structures and vibrations, from starts that learned potentials proposed, and r²SCAN+rVV10, optB88-vdW and RPBE are single points on those structures. optB88-vdW is close kin to rev-vdW-DF2, so their agreement shows little, and RPBE has no dispersion, so it binds large fragments too weakly. A star marks what is adsorbed. Each fragment is alone in its cell on a clean face, where a film that grows is crowded and rough. Energies are electronic, with no zero-point energy unless they say so. The slab is Ti42Si84, with its lowest 70 atoms held, in a cell of 1.90 nm² by 27.5 Å, with a dipole correction. Its k-mesh is 2×2 shifted for structures and 2×2 shifted for energies, which are extrapolated from a Gaussian smearing of 0.2 eV. Each energy had a search for lower electronic states. rev-vdW-DF2's also tested for a magnet, and the other methods have spin only where it found one. Free molecules and solids were relaxed in rev-vdW-DF2 too, in cells and meshes of their own, and each method has one cutoff for them and the slab. Atoms count as bonded within 1.22 times the sum of their covalent radii plus 0.1 Å, and hollows of different stacking aren't told apart. Wavenumbers are with the slab held still, so by the reduced mass the stretch of a bond to one of its atoms is too low, by up to about half where that atom is much the lighter.", "search": "The learned potential PET-MAD relaxed 112 starts, which were made by docking it at random sites. It then tried 96 changes to the lowest. Another learned potential relaxed 144 more starts. DFT relaxed 4 of the proposed structures.", "known_errors": ["Against 9 binding energies of H, O and small molecules on Ru, Rh and Ir, derived from measurements, the mean absolute error was 0.33 eV (29% of the mean size) in rev-vdW-DF2, 0.49 (43%) in r²SCAN+rVV10, 0.33 (29%) in optB88-vdW and 0.29 (25%) in RPBE. In rev-vdW-DF2, all of them were too strong. RPBE's error is mostly that of NH₃ and two alkanes, which it binds too weakly or not at all. In rev-vdW-DF2, 7 differences between them of over 0.2 eV (0.61 on average) were 25% off, and 100% had the right sign. So rev-vdW-DF2 missed our pass mark (0.2 eV and 25%, with differences under 50% off and 85% right in sign). Trends between faces are barely tested. No measured case had a halogen, a precursor or a large ligand, or was on Mo or a compound.", "In all 26 whole reactions that were checked against tabulated enthalpies (of metal halides, carbonyls and RuO₄), all four methods put the way from the gaseous precursor to the film too far uphill, by a mean 1.6 to 1.9 eV a molecule (47% to 57% of the mean size). Their spread doesn't show this error, and how it's shared among the steps is unknown.", "A random 75 early fragments were searched again, about three times as hard and from another seed. In rev-vdW-DF2 that found a state over 0.1 eV lower (3% of a mean formation energy) in 6 of them, by at most 0.8 eV. The larger ones among them had had about 50 to 65 starts on PET-MAD, where later ones have 112."], "first_starts_that_became_something_else_on_PET-MAD": {"Ti(Cp)* + (Cp)*": 1}, "formation_energy_eV": {"reaction": "Ti(solid) + 10 CH4(g) → TiCp2* + 15 H2(g)", "rev-vdW-DF2": 8.76, "r²SCAN+rVV10": 9.91, "optB88-vdW": 8.63, "RPBE": 11.6, "range": "2.97 eV, 31% of their mean size (1.28 eV without RPBE)", "signs": "agree"}, "in_rev-vdW-DF2": {"bonded": "Ti to 2 Si; C to 1 Ti; H to 1 Ti", "bonds_to_the_slab_Å": {"Ti1–Si(s)": [2.56, 2.71], "C20–Ti(s)": [2.66], "H21–Ti(s)": [2.08]}, "own_bonds_Å": {"Ti1–C2": 2.4, "Ti1–C4": 2.39, "C2–C4": 1.42, "Ti1–C6": 2.36, "C4–C6": 1.42, "Ti1–C8": 2.39, "C6–C8": 1.42, "Ti1–C10": 2.39, "C2–C10": 1.42, "C8–C10": 1.42, "Ti1–C12": 2.4, "Ti1–C14": 2.39, "C12–C14": 1.41, "Ti1–C16": 2.38, "C14–C16": 1.43, "Ti1–C18": 2.38, "C16–C18": 1.41, "Ti1–C20": 2.36, "C12–C20": 1.43, "C18–C20": 1.43}, "bader_charge_e": 0.48, "bader_charges_e": {"Ti1": 1.44, "C2": -0.14, "C4": -0.14, "C6": -0.15, "C8": -0.12, "C10": -0.14, "C12": -0.13, "C14": -0.12, "C16": -0.12, "C18": -0.14, "C20": -0.27}, "work_function_eV": {"clean": 4.95, "with_it": 4.11}, "d_band_centre_of_the_bonded_atoms_when_clean_eV": 1.02, "largest_move_of_a_slab_atom_Å": 1.41, "wavenumbers_cm-1": "58 60 84 96 105 117 132 191 229 258 270 288 348 358 400 578 587 591 593 747 788 792 799 800 817 818 827 829 844 868 887 898 905 985 1002 1010 1039 1047 1055 1058 1073 1125 1126 1233 1244 1331 1361 1367 1375 1410 1421 1425 1428 2788 3108 3125 3130 3135 3140 3144 3146 3154 3161", "poses_and_their_eV_above_it_on_the_structures_mesh": [["Ti to 2 Si; C to 1 Ti; H to 1 Ti", 0.0], ["Ti to 2 Si", 0.13], ["Ti to 2 Si", 0.14], ["Ti to 2 Si and 1 Ti; C to 1 Si", 0.47]], "structure_Å": "Ti1 0.00 0.00 2.10; C2 -0.82 -2.23 2.48; H3 -1.38 -2.80 1.74; C4 0.58 -2.25 2.66; H5 1.29 -2.84 2.09; C6 0.89 -1.42 3.77; H7 1.88 -1.23 4.17; C8 -0.34 -0.91 4.28; H9 -0.45 -0.27 5.15; C10 -1.39 -1.38 3.46; H11 -2.45 -1.18 3.58; C12 1.44 1.91 2.28; H13 2.49 1.88 1.98; C14 0.92 1.65 3.56; H15 1.50 1.35 4.43; C16 -0.49 1.85 3.52; H17 -1.18 1.75 4.36; C18 -0.86 2.22 2.22; H19 -1.84 2.56 1.89; C20 0.34 2.24 1.43; H21 0.39 2.86 0.51; Si(s) 1.71 -0.68 0.11; Si(s) -1.99 0.12 0.49; Ti(s) 1.19 1.71 -1.03"}, "notes_on_the_results": {"doubts": ["It moves an atom of the slab by 1.41 Å, so it doesn't simply lie on the face as that was cut."]}, "run_times": ["a search for a fragment's poses with the learned potential PET-MAD (147 atoms): 2,490 s on 16 vCPUs (Intel Xeon).", "relaxations with a learned potential, and not DFT (147 atoms): 37 s on one shared H100.", "rev-vdW-DF2 relaxation of a slab, 5 runs (126 to 147 atoms): 64 to 1,693 s each on 16 vCPUs (AMD EPYC, Intel Xeon).", "rev-vdW-DF2 single point on a slab, with a search for lower electronic states, 3 runs (126 to 147 atoms): 142 to 1,016 s each on 16 vCPUs (AMD EPYC, Intel Xeon).", "r²SCAN+rVV10 single point on a slab, with a search for lower electronic states, 2 runs (126 to 147 atoms): 157 to 318 s each on 16 vCPUs (AMD EPYC, Intel Xeon).", "optB88-vdW single point on a slab, with a search for lower electronic states, 2 runs (126 to 147 atoms): 140 to 145 s each on 16 vCPUs (Intel Xeon).", "RPBE single point on a slab, with a search for lower electronic states, 2 runs (126 to 147 atoms): 38 to 183 s each on 16 vCPUs (AMD EPYC, Intel Xeon).", "rev-vdW-DF2 force constants of an adsorbate by finite differences in the DFT code, 4 runs (147 atoms): 1,024 to 2,094 s each on 16 vCPUs (AMD EPYC, Intel Xeon)."]}